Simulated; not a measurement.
{"formula": "BaMg(CO3)2", "space_group": "R-3m", "property": "surface energy and band edges", "of": {"face": "(0 1 -1 2)", "termination": "O, with C at 1.15 Å, 2 O at 1.70 Å and BaMg at 3.01 Å beneath it as cut"}, "method": {"name": "r²SCAN on a slab, with HSE06 for the band edges that are marked so", "program": "dft", "known_error": "In our tests on ten faces, ionisation energies were on average 0.4 eV off in HSE06 and 0.8 in r²SCAN, and up to 1.1 and 1.7 too low (MgO), and seven faces' affinities 0.3 and 0.4 eV off on average, and up to 0.9 and 1.2; the surface energy is untested."}, "notes": ["The band edges are the crystal's own, and leave out the face's states in the gap.", "The cut isn't flat, but goes round some atoms.", "The cut breaks 25.5 Ba–O (2.94 Å) and 6.4 Mg–O (2.06 Å) bonds per nm², for the two new faces together.", "The slab is bare and stoichiometric. A learned potential (PET-OMat) chose its cut and starting positions, from which r²SCAN relaxed it, with its middle held. A reconstruction may have been missed.", "The remaining notes are on the crystal's structure and ground state.", "The gap in r²SCAN is typically 20 to 30% too narrow, by our tests."], "caution": "Some of these results are doubtful; see the notes after them.", "values": {"surface_energy_J_per_m2": 0.7, "ionisation_energy_eV": 7.65, "electron_affinity_eV": 2.91, "ionisation_energy_hse06_eV": 8.58, "electron_affinity_hse06_eV": 2.53, "gap_at_face_eV": 4.09, "filled_surface_states_above_valence_top_eV": 0.66, "tensile_surface_stress_averaged_over_directions_N_per_m": -0.2, "outer_atoms_move_out_from_slab_middle_A": {"O": -1.46}}, "structure": {"cell": {"a": 5.034, "c": 16.578}, "sites": [["Ba", "3a", 0, 0, 0], ["Mg", "3b", 0, 0, 0.5], ["C", "6c", 0, 0, 0.2404], ["O", "18h", 0.1471, 0.8529, 0.2426]], "relaxed_in": "r²SCAN", "starting_structure": "a calculated one from the Materials Project", "slab": {"atoms": 50, "thickness_A": 19.3, "surface_cell": {"a": 5.03, "b": 6.24, "gamma": 90.0}}}, "ground_state": {"method": "r²SCAN", "program": "dft", "energy_above_hull_meV_per_atom": 2, "magnetic_order": "none"}, "notes_on_the_results": {"notes": ["Relaxing moves O atoms by up to 1.8 Å, so the values are of a face that has rearranged, and may no longer end as it was cut.", "The surface stress isn't converged with thickness: a thinner slab gives -0.5 N/m."]}, "run_times": {"this_property": ["The learned potential PET-OMat, first guess at the structure, which DFT may not use (10 atoms): 9 s on 4 vCPUs (AMD EPYC).", "The learned potential PET-OMat, screening and relaxations of candidate slabs, 3 runs (at most 128 atoms): from 2.2 min (1 face) to 12 min (12 faces) on 16 vCPUs (AMD EPYC), summing to 17 min.", "r²SCAN relaxation in a fixed cell, 6 runs (cell with vacuum): from 14 s (30 atoms, 12 k-points, 5 steps) to 37 s (60 atoms, 8 k-points, 7 steps) on 16 vCPUs (AMD EPYC), summing to 2.6 min.", "r²SCAN single point, 6 runs (cell with vacuum): from 10 s (60 atoms, 6 k-points) to 28 s (80 atoms, 12 k-points) on 16 vCPUs (AMD EPYC), summing to 1.9 min.", "r²SCAN single point, 6 runs: from 5 s (10 atoms, 96 k-points) to 21 s (30 atoms, 16 k-points, cell with vacuum) on 4 vCPUs (AMD EPYC), summing to 68 s.", "r²SCAN single point with band energies, 3 runs (bands at 22 k-points, cell with vacuum): from 49 s (50 atoms, 16 k-points) to 56 s (60 atoms, 12 k-points) on 16 vCPUs (AMD EPYC), summing to 2.7 min.", "r²SCAN single point with band energies, 2 runs (10 atoms, bands at 1 k-point): 3 s (50 k-points) and 3 s (4×4×4 k-mesh) on 4 vCPUs (AMD EPYC).", "HSE06 single point (10 atoms, 50 k-points): 7 s on 16 vCPUs (AMD EPYC).", "HSE06 single point, 3 runs (6 k-points, cell with vacuum): from 3.2 min (30 atoms) to 9.2 min (60 atoms) on 16 vCPUs (AMD EPYC), summing to 16 min.", "Together these used 11 vCPU-hours.", "These runs were for 3 cuts of its faces together."]}}